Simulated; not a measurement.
{"formula": "Na2TiVO5", "space_group": "Cmc2_1", "property": "effective masses", "method": {"name": "r²SCAN+U without spin–orbit coupling or phonons, as the bare bands' conductivity masses, averaged over each edge's carriers at 300 K", "program": "The DFT code and BoltzTraP2 26.3.1"}, "notes": ["A carrier's mass is the harmonic mean over directions.", "The distance to the next band is the least at one k-point, among the states within 0.1 eV of the edge.", "A density-of-states mass is that of one band with both spins which would hold as many carriers.", "The moments are held in their order, which a real crystal may have lost at 300 K. Another order, even of nearly the same energy, can halve or double a heavy mass.", "Values are capped at 50 mₑ. A heavier mass is only rough, and the interpolation's noise can make it far too light.", "These masses can depend strongly on the U, and with the same U two codes differed by a quarter in one of our tests. Real carriers in such a crystal may hop as small polarons, which are left out.", "Coordinates of k are in the reciprocal axes of the conventional cell.", "The remaining notes are on the crystal's structure and ground state.", "r²SCAN+U can choose the wrong magnetic order, or give one to a crystal that really has none.", "A U can give moments to a compound with one d electron that really has none, as it does the metal SrVO₃, and VO₂, whose ions really pair."], "caution": "Some of these results are doubtful; see the notes after them.", "structure": {"cell": {"a": 3.073, "b": 12.229, "c": 11.255}, "sites": [["Na", "4a", 0, 0.0795, 0], ["Na", "4a", 0, 0.1609, 0.3752], ["Ti", "4a", 0, 0.234, 0.6355], ["V", "4a", 0, 0.4682, 0.2292], ["O", "4a", 0, 0.0586, 0.6389], ["O", "4a", 0, 0.2677, 0.0251], ["O", "4a", 0, 0.3075, 0.2481], ["O", "4a", 0, 0.3779, 0.6686], ["O", "4a", 0, 0.4959, 0.8726]], "relaxed_in": "r²SCAN+U (U = 1.4 eV on Ti and 1 eV on V)", "starting_structure": "a calculated one from the Alexandria database"}, "values": {"electron_mass_mₑ": 7.0, "electron_masses_by_direction_mₑ": {"along a": 4.2, "along b": 5.3, "along c": "over 50"}, "electron_density_of_states_mass_mₑ": 7.8, "effective_density_of_conduction_states_at_300_K_per_cm3": 5.5e+20, "conduction_bottom_at": "near k = (0.4, 1, 0)", "distance_to_the_next_conduction_band_of_its_spin_eV": 0.0, "distance_to_the_conduction_bottom_of_the_other_spin_eV": 0.41, "hole_mass_mₑ": 8.3, "hole_masses_by_direction_mₑ": {"along a": 3.3, "along b": 17, "along c": "over 50"}, "hole_density_of_states_mass_mₑ": 9.3, "effective_density_of_valence_states_at_300_K_per_cm3": 7.2e+20, "valence_top_at": "near k = (0.47, 0, 0)", "distance_to_the_next_valence_band_of_its_spin_eV": 0.0, "distance_to_the_valence_top_of_the_other_spin_eV": 1.56}, "ground_state": {"method": "r²SCAN+U", "program": "dft", "energy_above_hull_meV_per_atom": 45, "magnetic_order": "ferromagnetic", "kind_of_order_is_decided_in_this_method": false}, "notes_on_the_results": {"notes": ["Electrons, whose edge lies at a point near k = (0.4, 1, 0): 4.24 mₑ along a, 5.34 along b and 150 along c, with a harmonic mean of 6.99. Their density-of-states mass, that of one band with both spins which would hold as many carriers as all their valleys do, is 7.84 mₑ. At the edge's own wavevector, the next band of its spin lies 0.02 eV higher. Among the states within 0.1 eV of the edge, that vertical distance falls to zero. The other spin's edge lies about 0.41 eV higher.", "Holes, whose edge lies at a point near k = (0.47, 0, 0): 3.32 mₑ along a, 16.9 along b and 930 along c, with a harmonic mean of 8.30. Their density-of-states mass, that of one band with both spins which would hold as many carriers as all their valleys do, is 9.33 mₑ. At the edge's own wavevector, the next band of its spin lies 0.01 eV lower. Among the states within 0.1 eV of the edge, that vertical distance falls to zero. The other spin's edge lies about 1.56 eV lower.", "The gap of these bands, 1.72 eV, is well under HSE06's, 3.25, but HSE06 can overstate the gaps of such compounds, so either may be the nearer.", "The remaining notes are on the crystal's structure and ground state.", "The magnetic order is undecided, since the lowest states are too close to rank with confidence."], "on_the_method": {"known_error": "We have no test on magnets or on bands as narrow as its electrons' and holes', whose masses depend strongly on the functional and the U, and whose real carriers often hop as small polarons."}}, "run_times": {"this_property": ["r²SCAN+U single point with band energies, 6 runs (18 atoms, 192 k-points, spin-polarised): from 37 s (bands at 1 k-point) to 2.4 min (bands at 320 k-points) on 16 vCPUs (Intel Xeon), summing to 7.2 min.", "BoltzTraP2, band interpolation and Boltzmann transport (18 atoms, 8 bands, 419 irreducible k-points): 5 s on 4 vCPUs (AMD EPYC).", "Together these used 1.9 vCPU-hours."]}}